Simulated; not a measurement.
{"fragment": "Al(CH3)2Cl", "formula": "AlC2H6Cl", "face": "IrAl(110)", "about": "Part of a network of reactions for the thermal atomic layer deposition of IrAl on itself. The slab was cut from the crystal at rev-vdW-DF2's lattice (a = 3.006 Å), and is 6.5 Å thick, with its lowest 50% of atoms held and Al and Ir outermost. In rev-vdW-DF2 it had the lowest surface energy, by only 1 to 3%, of 8 endings of 5 low-index faces that aren't polar, each in its smallest cell, at chemical potentials midway between those of the film's equilibria with its two neighbouring solids. In rev-vdW-DF2's tests of this slab with Cl, CO and an adatom, a finer k-mesh than the energies' moved an energy of adsorption by up to 0.04 eV (2.2%), a wider cell (where the site was the same) by 0.02 eV (1.0%), and more held layers by 0.08 eV (4.1%), where the percentages are of those energies' mean size.", "method": "Plane-wave PAW DFT. rev-vdW-DF2 made the structures and vibrations, from starts that learned potentials proposed, and r²SCAN+rVV10, optB88-vdW and RPBE are single points on those structures. optB88-vdW is close kin to rev-vdW-DF2, so their agreement shows little, and RPBE has no dispersion, so it binds large fragments too weakly. A star marks what is adsorbed. Each fragment is alone in its cell on a clean face, where a film that grows is crowded and rough. Energies are electronic, with no zero-point energy unless they say so. The slab is Al32Ir32, with its lowest 32 atoms held, in a cell of 1.02 nm² by 25 Å, with a dipole correction. Its k-mesh is 2×2 shifted for structures and 3×3 for energies, which are extrapolated from a Gaussian smearing of 0.2 eV. Each energy had a search for lower electronic states. rev-vdW-DF2's also tested for a magnet, and the other methods have spin only where it found one. Free molecules and solids were relaxed in rev-vdW-DF2 too, in cells and meshes of their own, and each method has one cutoff for them and the slab. Atoms count as bonded within 1.22 times the sum of their covalent radii plus 0.1 Å, and hollows of different stacking aren't told apart. Wavenumbers are with the slab held still, so by the reduced mass the stretch of a bond to one of its atoms is too low, by up to about half where that atom is much the lighter.", "search": "The learned potential PET-MAD relaxed 112 starts, which were made by bringing the free molecule down onto the face, and as that could put its centre on the slab, 48 more that were docked. It then tried 64 changes to the lowest. Another learned potential relaxed 144 more starts. DFT relaxed 5 of the proposed structures.", "known_errors": ["Against 9 binding energies of H, O and small molecules on Ru, Rh and Ir, derived from measurements, the mean absolute error was 0.33 eV (29% of the mean size) in rev-vdW-DF2, 0.49 (43%) in r²SCAN+rVV10, 0.33 (29%) in optB88-vdW and 0.29 (25%) in RPBE. In rev-vdW-DF2, all of them were too strong. RPBE's error is mostly that of NH₃ and two alkanes, which it binds too weakly or not at all. In rev-vdW-DF2, 7 differences between them of over 0.2 eV (0.61 on average) were 25% off, and 100% had the right sign. So rev-vdW-DF2 missed our pass mark (0.2 eV and 25%, with differences under 50% off and 85% right in sign). Trends between faces are barely tested. No measured case had a halogen, a precursor or a large ligand, or was on Mo or a compound.", "In all 26 whole reactions that were checked against tabulated enthalpies (of metal halides, carbonyls and RuO₄), all four methods put the way from the gaseous precursor to the film too far uphill, by a mean 1.6 to 1.9 eV a molecule (47% to 57% of the mean size). Their spread doesn't show this error, and how it's shared among the steps is unknown.", "A random 75 early fragments were searched again, about three times as hard and from another seed. In rev-vdW-DF2 that found a state over 0.1 eV lower (3% of a mean formation energy) in 6 of them, by at most 0.8 eV. The larger ones among them had had about 50 to 65 starts on PET-MAD, where later ones have 112."], "first_starts_that_became_something_else_on_PET-MAD": {"Al(CH3)2* + Cl*": 1}, "adsorption_energy_eV": {"reaction": "Al(CH3)2Cl(g) → Al(CH3)2Cl*", "rev-vdW-DF2": -1.93, "r²SCAN+rVV10": -2.2, "optB88-vdW": -1.87, "RPBE": -0.87, "range": "1.33 eV, 77% of their mean size (0.33 eV without RPBE)", "signs": "agree"}, "formation_energy_eV": {"reaction": "Al(solid) + 2 CH4(g) + HCl(g) → Al(CH3)2Cl* + 1.5 H2(g)", "rev-vdW-DF2": -1.78, "r²SCAN+rVV10": -1.98, "optB88-vdW": -1.94, "RPBE": -0.62, "range": "1.36 eV, 86% of their mean size (0.20 eV without RPBE)", "signs": "agree"}, "desorption": {"about": "Whole, by detailed balance with an ideal gas, assuming that every collision sticks with no barrier, on 15 sites a nm². It may react sooner. The adsorbate's atoms vibrate harmonically on a rigid slab, with imaginary modes and those under 50 cm⁻¹ raised to that, which understates the entropy of what is loosely bound.", "°C": [200, 300, 400], "rev-vdW-DF2_zero_point_change_on_adsorbing_eV": 0.05, "free_energy_of_adsorption_at_10_Pa_eV": {"rev-vdW-DF2": [-0.49, -0.2, 0.08], "r²SCAN+rVV10": [-0.76, -0.47, -0.19], "optB88-vdW": [-0.42, -0.14, 0.15], "RPBE": [0.57, 0.86, 1.14]}, "log10_rate_constant_per_s": {"rev-vdW-DF2": [-1.3, 2.1, 4.5], "r²SCAN+rVV10": [-4.2, -0.3, 2.4], "optB88-vdW": [-0.6, 2.7, 4.9], "RPBE": [10.0, 11.4, 12.4], "range": [14.2, 11.7, 10.0], "range_without_RPBE": [3.6, 3.0, 2.5]}}, "in_rev-vdW-DF2": {"bonded": "Al to 2 Al and 2 Ir; C to 1 Ir; Cl to 1 Al", "bonds_to_the_slab_Å": {"Al1–Ir(s)": [2.48, 2.7], "Al1–Al(s)": [2.86, 3.05], "C2–Ir(s)": [2.22], "Cl10–Al(s)": [2.52]}, "own_bonds_Å": {"Al1–C2": 2.48, "Al1–C6": 1.96, "Al1–Cl10": 2.28}, "bader_charge_e": 0.33, "bader_charges_e": {"Al1": 2.16, "C2": -0.32, "C6": -0.71, "Cl10": -0.85}, "work_function_eV": {"clean": 5.22, "with_it": 5.07}, "d_band_centre_of_the_bonded_atoms_when_clean_eV": -1.69, "largest_move_of_a_slab_atom_Å": 0.26, "wavenumbers_cm-1": "63 78 82 120 135 140 154 163 201 229 265 347 411 630 654 664 731 775 1176 1221 1392 1397 1400 1443 2890 2926 2928 2997 3000 3015", "poses_and_their_eV_above_it_on_the_structures_mesh": [["Al to 2 Al and 2 Ir; C to 1 Ir; Cl to 1 Al", 0.0], ["Al to 1 Ir; Cl to 1 Ir", 0.35], ["Al to 1 Ir; Cl to 1 Al and 1 Ir", 0.46]], "structure_Å": "Al1 0.00 0.00 1.97; C2 1.64 1.86 2.13; H3 2.12 2.85 2.15; H4 2.36 1.14 2.56; H5 0.79 1.97 2.83; C6 0.76 -0.97 3.50; H7 0.10 -1.81 3.75; H8 0.86 -0.33 4.39; H9 1.75 -1.38 3.26; Cl10 -1.74 1.32 2.64; Al(s) -1.60 1.48 0.12; Al(s) 1.98 -1.06 -0.09; Ir(s) -0.66 -1.02 -0.19; Ir(s) 1.11 1.48 0.01"}, "run_times": ["a search for a fragment's poses with the learned potential PET-MAD (74 atoms): 494 s on 16 vCPUs (AMD EPYC).", "relaxations with a learned potential, and not DFT (74 atoms): 18 s on one shared H100.", "rev-vdW-DF2 relaxation of a slab, 6 runs (64 to 74 atoms): 18 to 306 s each on 16 vCPUs (AMD EPYC).", "rev-vdW-DF2 single point on a slab, with a search for lower electronic states, 3 runs (64 to 74 atoms): 13 to 299 s each on 16 vCPUs (AMD EPYC).", "r²SCAN+rVV10 single point on a slab, with a search for lower electronic states, 2 runs (64 to 74 atoms): 79 to 152 s each on 16 vCPUs (AMD EPYC, Intel Xeon).", "optB88-vdW single point on a slab, with a search for lower electronic states, 2 runs (64 to 74 atoms): 30 to 64 s each on 16 vCPUs (AMD EPYC).", "RPBE single point on a slab, with a search for lower electronic states, 2 runs (64 to 74 atoms): 19 to 55 s each on 16 vCPUs (AMD EPYC, Intel Xeon).", "rev-vdW-DF2 force constants of an adsorbate by finite differences in the DFT code, 2 runs (74 atoms): 705 to 871 s each on 16 vCPUs (Intel Xeon)."]}